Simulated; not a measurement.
{"formula": "Cs3AgMn2Br8", "space_group": "P-3m1", "property": "magnetic ordering temperature, exchange couplings and magnons", "method": {"name": "r²SCAN+U+rVV10 (U = 1.7 eV on Mn) fit to collinear orders' energies, with a classical Monte Carlo", "program": "The DFT code and UppASD 6.0.2", "known_error": "On oxides and fluorides with a U it was mostly too low, and came within a quarter of the measured ordering temperature for 7 of 9 in our first test but only 1 of 11 in a second, where it gave 0.1 to 2 times the measured one, and it was far too high for a ferromagnetic iodide."}, "notes": ["The couplings are from the energies of collinear orders, with the relaxed crystal held. 10 runs were made, in cells of up to 28 atoms. The k-meshes have 9 to 18 points.", "The Curie–Weiss temperature is much rougher than an ordering temperature, and can have the wrong sign where couplings compete.", "A coupling's neighbours are the number of such pairs that an atom of its first site has, on average.", "With the same couplings, quantum spins S would have mean-field and Curie–Weiss temperatures (S + 1)/S times as large as these classical ones.", "With a U the couplings and magnons may still be too strong. Classical spins order too low, which can hide that in the temperature.", "The remaining notes are on the crystal's structure and ground state.", "In our tests on five chlorides and bromides, the gap in r²SCAN with a U was up to 1.5 eV too narrow.", "r²SCAN+U+rVV10 can choose the wrong magnetic order, or give one to a crystal that really has none."], "caution": "Some of these results are doubtful; see the notes after them.", "structure": {"cell": {"a": 7.633, "c": 9.996}, "sites": [["Cs", "1a", 0, 0, 0], ["Cs", "2d", "1/3", "2/3", 0.3839], ["Ag", "1b", 0, 0, 0.5], ["Mn", "2d", "1/3", "2/3", 0.7952], ["Br", "2d", "1/3", "2/3", 0.0396], ["Br", "6i", 0.1624, 0.8376, 0.6849]], "relaxed_in": "r²SCAN+U+rVV10 (U = 1.7 eV on Mn)", "starting_structure": "a calculated one from the Alexandria database"}, "values": {"neel_temperature_K": null, "mean_field_temperature_K": 4.6, "curie_weiss_temperature_K": -14, "model_keeps_the_order": true, "magnon_bandwidth_meV": 0.81, "mean_spins_with_what_they_induce_μB": {"Mn": 5.0}, "chief_couplings": [{"pair": "Mn–Mn", "distance_Å": 6.02, "neighbours": 3, "spins": "67% opposed", "J_meV": -0.08}, {"pair": "Mn–Mn", "distance_Å": 7.37, "neighbours": 3, "spins": "67% opposed", "J_meV": -0.49}, {"pair": "Mn–Mn", "distance_Å": 7.63, "neighbours": 6, "spins": "67% opposed", "J_meV": -0.31}]}, "ground_state": {"method": "r²SCAN+U+rVV10", "program": "dft", "energy_above_hull_meV_per_atom": 57, "magnetic_order": "antiferromagnetic"}, "notes_on_the_results": {"notes": ["They are fitted to E = −Σ J e·e over pairs of unit vectors, so a positive J favours parallel spins. There are 3 couplings, out to 7.6 Å, which take in those of longer bonds. The fit misses the energies by 0.05 meV per spin, where those energies span 2.5 meV per spin. So large a misfit could hide weak couplings that matter, so the results are rough.", "All of one atom's couplings add up to: Mn +1.19 meV. In such a sum each counts as positive where it favours this order. In the model, parallel spins lie 2.4 meV per spin above this order, with the structure held.", "Cooled in UppASD, the model ends in a spiral or canted state, under 0.01 meV per spin below this order. That gain is only 0.2% of the cooled state's energy. In that state the Mn–Mn pairs at 7.63 Å that are parallel in this order have a mean cosine of +0.84, and the Mn–Mn pairs at 7.63 Å that are opposed in this order have a mean cosine of −0.96. That is so near to this order that it counts as the same.", "In a classical Monte Carlo (UppASD) it orders at 1.1 K, against 4.6 K in mean field. Many other orders have almost the same energy, and the order in which the simulated sample began may only be frozen in, so the Monte Carlo's figure is an upper bound.", "The magnons are from linear spin-wave theory without anisotropy, and long waves travel at 0.25 km/s in the fastest direction. The long waves' speed in the slowest direction couldn't be settled. But the long waves depend too much on distant couplings for that to be given as a value."]}, "run_times": {"this_property": ["r²SCAN+U+rVV10 single point, 5 runs (28 atoms, 12 k-points, spin-polarised): 7 to 32 s each on 16 vCPUs, summing to 90 s.", "r²SCAN+U+rVV10 single point, 5 runs (spin-polarised): from 23 s (14 atoms, 18 k-points) to 37 s (28 atoms, 9 k-points) on 4 vCPUs (Intel Xeon), summing to 2.7 min.", "UppASD, classical Heisenberg Monte Carlo temperature scan with the model's ground state and spin waves (4 spins and 24 couplings per cell, supercells of some thousands of spins): 39 s on 16 vCPUs (Intel Xeon).", "Together these used 45 vCPU-minutes."]}}